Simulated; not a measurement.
{"formula": "Sn3GeSe4", "space_group": "P2/c", "property": "electric field gradients and quadrupole couplings", "method": {"name": "r²SCAN+rVV10", "program": "dft", "known_error": "In our tests on 74 crystals, 83 quadrupole couplings of various elements lay typically 10% from the measured ones, and within 25% four times in five, though small ones can be far off."}, "notes": ["The gradients are for atoms at rest. Vzz is the tensor's principal value of largest size. A coupling is the size of eQVzz/h, for the isotope's tabulated quadrupole moment Q (Stone, IAEA, INDC(NDS)-0833, 2021). A site's number counts its element's sites in the structure's order.", "Spin–orbit coupling is left out, which can move the gradients at and beside Sn. In our tests it moved some heavy elements' by next to nothing, and Bi's in Bi₂Se₃ by over half."], "caution": "The crystal's structure or ground state is in some doubt; see the notes after the results.", "structure": {"cell": {"a": 7.235, "b": 8.455, "c": 7.254, "beta": 109.52}, "sites": [["Sn", "2e", 0, 0.1268, 0.25], ["Sn", "2e", 0, 0.6426, 0.25], ["Sn", "2f", 0.5, 0.3636, 0.25], ["Ge", "2f", 0.5, 0.8483, 0.25], ["Se", "4g", 0.2521, 0.1301, 0.9918], ["Se", "4g", 0.2641, 0.3582, 0.5134]], "relaxed_in": "r²SCAN+rVV10", "starting_structure": "a calculated one from the Alexandria database"}, "values": {"sites": {"Sn1": {"Vzz_1e21_V_per_m2": 1.37, "asymmetry": 0.29}, "Sn2": {"Vzz_1e21_V_per_m2": -3.87, "asymmetry": 0.36}, "Sn3": {"Vzz_1e21_V_per_m2": 0.51, "asymmetry": 0.5}, "Ge": {"Vzz_1e21_V_per_m2": 3.63, "asymmetry": 0.68, "Vzz_axis": "towards a neighbouring Se", "isotope": "73Ge", "quadrupole_coupling_size_MHz": 17.2, "highest_NQR_line_MHz": 2.76}, "Se1": {"Vzz_1e21_V_per_m2": -1.68, "asymmetry": 0.72}, "Se2": {"Vzz_1e21_V_per_m2": 3.51, "asymmetry": 0.61}}}, "ground_state": {"method": "r²SCAN+rVV10", "program": "dft", "energy_above_hull_meV_per_atom": 59, "magnetic_order": "none"}, "notes_on_the_results": {"notes": ["By Löwdin's projections, Ge's p orbital along the axis of Vzz holds 0.62 electrons, and the two across it 0.65 each on average. These counts move charge from anions to cations, so they compare only between sites with like neighbours, and to about 0.03 electron. In our tests an imbalance of under 0.2 electron followed the gradient poorly.", "At Sn1, Sn2, Sn3, Se1 and Se2, a coarser mesh of k-points may change the gradient by up to a quarter, or by 0.04 × 10²¹ V/m² where it is small.", "The remaining notes are on the crystal's structure and ground state.", "Another structure of this formula, one from OQMD in space group Pm, lies 45 meV per atom below the crystal.", "The ground state's bands, in r²SCAN+rVV10, touch or overlap only slightly, and that functional can close a real gap."]}, "run_times": {"this_property": ["r²SCAN+rVV10 single point with electric field gradients, 2 runs (16 atoms): 39 s (210 k-points) and 73 s (480 k-points) on 16 vCPUs (Intel Xeon).", "r²SCAN+rVV10 single point (16 atoms, 210 k-points): 50 s on 16 vCPUs (Intel Xeon).", "Together these used 43 vCPU-minutes."]}}